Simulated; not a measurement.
{"formula": "CrNi12Ga3", "space_group": "P4/mmm", "property": "magnetic moments under pressure", "method": {"name": "r²SCAN, from cells of slightly less and more volume with the shape and atoms relaxed, at 0 K", "program": "dft", "known_error": "In our tests of r²SCAN on three strongly magnetic metals, the net moment's fall with pressure was within 12% of the measured one in two of them, but three times too small in YFe₂, and in 29 crystals whose d ln m/d ln V was 1 or more, another meta-GGA found no magnetic order in half, and typically differed by a factor of two in the rest."}, "notes": ["The remaining notes are on the crystal's structure and ground state.", "r²SCAN can give a metal moments that are too large, or that the real one lacks, and can choose the wrong order."], "values": {"log_moment_slope_with_log_volume": 1.94, "hydrostatic_bulk_modulus_GPa": 202}, "structure": {"cell": {"a": 3.535, "c": 14.108}, "sites": [["Cr", "1a", 0, 0, 0], ["Ni", "1c", 0.5, 0.5, 0], ["Ni", "1d", 0.5, 0.5, 0.5], ["Ni", "2h", 0.5, 0.5, 0.2489], ["Ni", "4i", 0, 0.5, 0.1233], ["Ni", "4i", 0, 0.5, 0.3746], ["Ga", "1b", 0, 0, 0.5], ["Ga", "2g", 0, 0, 0.2505]], "relaxed_in": "r²SCAN", "starting_structure": "a calculated one from the Alexandria database"}, "ground_state": {"method": "r²SCAN", "program": "dft", "energy_above_hull_meV_per_atom": 0, "magnetic_order": "ferrimagnetic"}, "notes_on_the_results": {"notes": ["With 2% less and more volume (steps of 0.02 in ln V), and the shape and atoms relaxed, in the same magnetic order, the pressure changes by +4.23 and −3.84 GPa, which is a bulk modulus of 202 GPa. Each 1% of volume changes a by 0.33% and c by 0.34%.", "The integral of the spin density's size, which is 0.42 μB per atom, changes by −3.87% when squeezed and by +3.90% when stretched, so d ln m/d ln V is 1.94. The net moment changes by −0.016 and +0.018 μB per formula unit."]}, "run_times": {"this_property": ["r²SCAN relaxation in a fixed cell, 7 runs (16 atoms, 484 k-points, spin-polarised): from 33 s to 89 s (both of those: 3 steps) on 16 vCPUs, summing to 6.0 min."]}}